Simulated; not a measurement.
{"formula": "C15H12ClN3O5", "space_group": "P2_1", "property": "Bader charges", "method": {"name": "r²SCAN+rVV10, with Bader's analysis of the density", "program": "our DFT code", "known_error": "In our tests on over 100 crystals, our DFT code's and VASP's mean charges of an element differed by 0.01 e in the median, and by about 0.3 e at most, in perchlorates, where our DFT code's match a calculation with all the electrons."}, "notes": ["Sites are numbered by element in the order of the structure's list, and are given only where an element's atoms differ by 0.05 e or more.", "A Bader charge is not an oxidation state: in a salt it's usually smaller, and in an alloy it also counts how the atoms share the space.", "Our own script averages the atoms' charges, and gives any maximum of the density on a bond between two like atoms of a non-metal or metalloid to those atoms."], "caution": "The crystal's structure or ground state is in some doubt; see the notes after the results.", "structure": {"cell": {"a": 4.729, "b": 6.033, "c": 24.817, "beta": 94.97}, "sites": [["C", "2a", -0.0067, 0, 0.4048], ["C", "2a", 0.013, 0.7694, 0.3229], ["C", "2a", 0.0829, 0.1781, 0.4372], ["C", "2a", 0.1177, 0.958, 0.3568], ["C", "2a", 0.1564, 0.2302, 0.1899], ["C", "2a", 0.2192, 0.4264, 0.9758], ["C", "2a", 0.2255, 0.4377, 0.2154], ["C", "2a", 0.2965, 0.3141, 0.4208], ["C", "2a", 0.295, 0.1589, 0.1456], ["C", "2a", 0.3466, 0.7213, 0.9213], ["C", "2a", 0.3316, 0.0976, 0.3412], ["C", "2a", 0.4216, 0.277, 0.373], ["C", "2a", 0.4491, 0.003, 0.853], ["C", "2a", 0.4252, 0.5724, 0.1917], ["C", "2a", 0.5074, 0.7926, 0.876], ["H", "2a", -0.0111, 0.2112, 0.4747], ["H", "2a", 0.0494, 0.9135, 0.7254], ["H", "2a", -0.0049, 0.4502, 0.9631], ["H", "2a", 0.174, 0.3918, 0.5835], ["H", "2a", 0.2676, 0.2507, 0.9797], ["H", "2a", 0.243, -0.0027, 0.1288], ["H", "2a", 0.2699, 0.5137, 0.0138], ["H", "2a", 0.2982, 0.1098, 0.8708], ["H", "2a", 0.4116, 0.7068, 0.2981], ["H", "2a", 0.428, 0.07, 0.3037], ["H", "2a", 0.4139, 0.887, 0.6389], ["H", "2a", 0.4803, 0.7324, 0.2092], ["O", "2a", 0.0934, 0.4047, 0.8134], ["O", "2a", 0.1889, 0.6461, 0.753], ["O", "2a", 0.1848, 0.8415, 0.9432], ["O", "2a", 0.2248, 0.1853, 0.6751], ["O", "2a", 0.3913, 0.5085, 0.9348], ["N", "2a", 0.0518, 0.5858, 0.7913], ["N", "2a", 0.1137, 0.5003, 0.2609], ["N", "2a", 0.1969, 0.6889, 0.2886], ["Cl", "2a", 0.4159, 0.5352, 0.4614]], "relaxed_in": "r²SCAN+rVV10", "starting_structure": "a measured one from the Crystallography Open Database"}, "values": {"mean_charges_e": {"C": 0.3, "H": 0.17, "O": -0.94, "N": -0.5, "Cl": -0.25}, "charges_of_unlike_sites_e": {"C1": -0.01, "C2": 1.48, "C3": 0.02, "C4": -0.01, "C5": 0.32, "C6": 0.42, "C7": 0.54, "C8": 0.02, "C9": 0.02, "C10": 1.63, "C11": -0.02, "C12": 0.01, "C13": -0.01, "C14": 0.01, "C15": 0.02, "H1": 0.09, "H2": 0.53, "H3": 0.07, "H4": 0.09, "H5": 0.07, "H6": 0.13, "H7": 0.06, "H8": 0.12, "H9": 0.53, "H10": 0.09, "H11": 0.12, "H12": 0.1, "O1": -0.5, "O2": -0.56, "O3": -1.23, "O4": -1.25, "O5": -1.15, "N1": 0.27, "N2": -0.89, "N3": -0.87}, "mean_basin_volumes_Å3": {"C": 9.4, "H": 5.6, "O": 15.8, "N": 10.0, "Cl": 31.1}}, "ground_state": {"method": "r²SCAN+rVV10", "program": "our DFT code", "energy_above_hull_meV_per_atom": 358, "magnetic_order": "none"}, "notes_on_the_results": {"notes": ["The remaining notes are on the crystal's structure and ground state.", "In our tests on crystals of molecules, so narrow a gap in r²SCAN+rVV10 was typically 25 to 40% narrower than HSE06's, which may itself be too narrow."]}, "run_times": {"this_property": ["Our DFT code, r²SCAN+rVV10 single point with Bader charges (72 atoms, 60 k-points): 37 s on 16 vCPUs (AMD EPYC)."]}}